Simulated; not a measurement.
{"formula": "ZnScGaO4", "space_group": "R3m", "property": "dielectric response", "method": {"name": "r²SCAN perturbation theory, at 0 K", "program": "dft", "known_error": "In our tests against measurements, in r²SCAN, electronic permittivities under 5, in transition metals' compounds, were typically 10% off (4 crystals), and static ones under 20 were 4% off (85, mostly measured at room temperature)."}, "notes": ["The indices and the reflectance, at normal incidence, hold well below the gap and above the vibrations, and the polarisability is by Clausius and Mossotti's relation. A single permittivity is a mean over directions, and the single index and the reflectance follow from the mean electronic permittivity. The principal indices are listed lowest first, and the birefringence is their spread.", "Tensors have x along a and y in the plane of a and b, and a Born tensor is that of the atom at its site's listed position, with a row for each direction of the field. An element's sites are numbered in the structure's order.", "The listed frequencies are harmonic, at Γ and transverse, with each degenerate set given once. Stability away from Γ wasn't calculated.", "The static permittivity is for a cell that keeps its shape, so it leaves out any part from a piezoelectric strain.", "The remaining notes are on the crystal's structure and ground state.", "The gap in r²SCAN is typically 20 to 30% too narrow, by our tests."], "values": {"static_permittivity": 14.5, "electronic_permittivity": 4.04, "ionic_permittivity": 10.4, "refractive_index": 2.01, "principal_refractive_indices": [1.99, 2.021, 2.021], "birefringence": 0.03, "reflectance_below_the_gap": 0.113, "electronic_polarisability_Å3_per_formula_unit": 9.48, "static_permittivity_tensor": [[13.5, 0, 0], [0, 13.5, 0], [0, 0, 16.4]], "electronic_permittivity_tensor": [[4.08, 0, 0], [0, 4.08, 0], [0, 0, 3.96]], "born_charges_e": [{"site": "Zn", "mean": 2.14, "tensor": [[2.02, 0, 0], [0, 2.02, 0], [0, 0, 2.39]]}, {"site": "Sc", "mean": 3.79, "tensor": [[4.22, 0, 0], [0, 4.22, 0], [0, 0, 2.95]]}, {"site": "Ga", "mean": 3.07, "tensor": [[2.85, 0, 0], [0, 2.85, 0], [0, 0, 3.52]]}, {"site": "O1", "mean": -2.13, "tensor": [[-2.26, 0, 0], [0, -2.26, 0], [0, 0, -1.85]]}, {"site": "O2", "mean": -2.07, "tensor": [[-2.01, 0, 0], [0, -2.01, 0], [0, 0, -2.2]]}, {"site": "O3", "mean": -2.42, "tensor": [[-2.4, 0, 0], [0, -2.4, 0], [0, 0, -2.45]]}, {"site": "O4", "mean": -2.4, "tensor": [[-2.41, 0, 0], [0, -2.41, 0], [0, 0, -2.36]]}], "infrared_active_frequencies_cm-1": [105, 143, 195, 274, 315, 322, 407, 426, 510, 595, 623, 665], "permittivity_that_each_adds": [0.0, 0.1, 2.01, 0.22, 4.86, 1.59, 0.18, 0.84, 0.26, 0.32, 0.06, 0.01], "other_optical_frequencies_cm-1": [], "highest_polar_longitudinal_frequency_cm-1": 696}, "structure": {"cell": {"a": 3.271, "c": 25.517}, "sites": [["Zn", "3a", 0, 0, 0], ["Sc", "3a", 0, 0, 0.2169], ["Ga", "3a", 0, 0, 0.4347], ["O", "3a", 0, 0, 0.102], ["O", "3a", 0, 0, 0.3575], ["O", "3a", 0, 0, 0.5113], ["O", "3a", 0, 0, 0.9234]], "relaxed_in": "r²SCAN", "starting_structure": "a calculated one, made by putting other elements into a structure from the Materials Project or the Crystallography Open Database and relaxing it with the learned potential PET-OMat"}, "ground_state": {"method": "r²SCAN", "program": "dft", "energy_above_hull_meV_per_atom": 36, "magnetic_order": "none"}, "notes_on_the_results": {"notes": ["Of the 10.4 that the ions add to the mean permittivity, 4.86 comes from the vibration at 315 cm⁻¹ (kinetic energy 71% O and 28% Sc), 2.01 from that at 195 cm⁻¹ (42% O, 32% Zn, 15% Ga and 11% Sc) and 1.59 from that at 322 cm⁻¹ (51% Ga and 45% O). The lowest vibration that adds 0.1 or more is at 143 cm⁻¹ (55% Ga, 17% Sc, 16% Zn and 13% O), and adds 0.10. The polar vibrations' mean frequency, weighted by what each adds and taken over inverse squares, is 280 cm⁻¹.", "The lowest optical vibration's kinetic energy is 45% Zn, 35% Sc and 19% O, and the highest one's 95% O."]}, "run_times": {"this_property": ["r²SCAN DFPT Γ-point phonons, permittivity and Born charges with their ground state (7 atoms, 256 k-points, further k-points of its own for the field's response): 41 s on 4 vCPUs (Intel Xeon Platinum 8375C)."]}}